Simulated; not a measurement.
{"formula": "LaNi4Ga", "space_group": "Cmmm", "property": "relaxed structure and formation energy", "method": {"name": "r²SCAN", "program": "dft", "known_error": "On alloys and other crystals with few anions or none in our tests, it missed measured formation enthalpies by 0.05 eV per atom and volumes by 1.5% on average. Its competing phases and elements may have used any of our builds. Put on one zero, their energies agreed within 0.13 meV per atom in nine of ten, but about one magnetic run in fifty ended in another state."}, "notes": ["A learned potential took the relaxation's first steps, and DFT finished it. No distortion of lower symmetry was looked for, except any that an order of spins or orbitals brings, so the crystal may be unstable against one.", "The hull is built from a list of measured and predicted phases of these elements, in the same method. Most of those were relaxed by a learned potential and then loosely by DFT, which in a few left the potential's cell as it was.", "In our tests the cohesive energies of 22 transition metals missed by 0.4 eV per atom on average, and a compound carries its elements' errors in proportion.", "The states at the Fermi level are averaged over about 0.1 eV.", "A label such as Ni1 counts that element's sites, in the structure's order.", "The formation energy is relative to double hcp La, ferromagnetic fcc Ni and α-Ga."], "structure": {"cell": {"a": 5.12, "b": 8.486, "c": 4.022}, "sites": [["La", "2a", 0, 0, 0], ["Ni", "4f", 0.25, 0.25, 0.5], ["Ni", "4i", 0, 0.3296, 0], ["Ga", "2c", 0.5, 0, 0.5]], "relaxed_in": "r²SCAN", "before_relaxation": {"source": "a guess, made by putting other elements into another crystal's structure, and relaxing or resizing it with learned potentials", "space_group": "Cmmm", "cell": {"a": 5.105, "b": 8.513, "c": 4.018}, "sites": [["La", "2a", 0, 0, 0], ["Ni", "4f", 0.25, 0.25, 0.5], ["Ni", "4i", 0, 0.3313, 0], ["Ga", "2c", 0.5, 0, 0.5]]}}, "values": {"formation_energy_eV_per_atom": -0.408, "energy_above_hull_meV_per_atom": 0, "cohesive_energy_eV_per_atom": 4.64, "band_gap_eV": 0.0, "states_at_fermi_level_per_eV_per_atom": 0.38, "unenhanced_sommerfeld_coefficient_mJ_per_K2_per_mol_of_atoms": 0.89, "density_g_per_cm3": 8.43, "volume_Å3_per_atom": 14.56, "magnetic_order": "none", "dimensions_of_bonding": 3, "is_polar": false, "nearest_neighbours_Å": {"Ni–Ga": 2.48, "Ni–Ni": 2.48, "La–Ni": 2.8}, "neighbours": {"La": "14 Ni (2 at 2.80, 4 at 2.94 and 8 at 3.19 Å), 4 Ga at 3.26 Å and 2 La at 4.02 Å", "Ni1": "6 Ni (4 at 2.48 and 2 at 2.56 Å), 2 Ga at 2.48 Å and 4 La at 3.19 Å [icosahedron]", "Ni2": "2 Ga at 2.48 Å, 7 Ni (4 at 2.48, 1 at 2.89 and 2 at 2.90 Å) and 3 La (1 at 2.80 and 2 at 2.94 Å)", "Ga": "8 Ni at 2.48 Å and 4 La at 3.26 Å [icosahedron]"}, "lowest_mixture_of_other_formulas": [{"formula": "La2Ni9Ga", "space_group": "Cmmm", "share_of_atoms": 0.667, "formation_energy_eV_per_atom": -0.316, "structure_is_by_analogy": true}, {"formula": "LaNi3Ga2", "space_group": "P-62m", "share_of_atoms": 0.333, "formation_energy_eV_per_atom": -0.503, "structure_is_from": "the Materials Project"}], "energy_above_that_mixture_meV_per_atom": -30}, "notes_on_the_results": {"notes": ["Learned potentials relaxed some other structures of this formula and put them higher, and DFT didn't calculate them, so one may still be lower. The nearest are in space groups P6/mmm and P-6m2, and are estimated to lie about 35 and 40 meV per atom higher.", "The relaxed crystal is itself among the listed phases, one built by analogy with a form of CeNi₄Ga.", "No lower state came from starting with parallel spins."]}, "run_times": {"relaxation_and_ground_state": ["The learned potential PET-OMat, first guess at the structure, which DFT may not use (6 atoms): 8 s on 4 vCPUs (Intel Xeon).", "r²SCAN single point, 5 runs (6 atoms): from 9 s (96 k-points, spin-polarised) to 21 s (960 k-points) on 4 vCPUs (AMD EPYC), summing to 72 s.", "r²SCAN relaxation (6 atoms, 420 k-points, 6 steps): 17 s on 4 vCPUs (AMD EPYC).", "r²SCAN single point with band energies (6 atoms, 512 k-points, bands at 393 k-points): 8 s on 16 vCPUs (AMD EPYC).", "Together these used 8.6 vCPU-minutes."]}}